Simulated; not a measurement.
{"formula": "YCd4O(BO3)3", "space_group": "Cm", "property": "Seebeck coefficient against doping and temperature", "of": {"carriers": "electrons"}, "method": {"name": "Boltzmann equation at a constant relaxation time, on r²SCAN's bands with spin–orbit coupling", "program": "The DFT code and BoltzTraP2 26.3.1", "known_error": "In our only tests with gaps over 1 eV in r²SCAN, on three oxides and TiCoSb, whose gaps reach 2.2 eV, it fell short of all 14 measured coefficients, typically by a third."}, "notes": ["BoltzTraP2 interpolated the bands from 153 k-points that symmetry leaves distinct, and misses further points near the edges by about 1 meV.", "Each mass is that of one parabolic band with as many electrons and the same conductivity or Seebeck coefficient.", "The values without an axis are for grains of all orientations side by side. In so low a symmetry the axes are the conductivity's principal ones, which are found anew at each doping and temperature.", "While one sign of carrier conducts, the coefficient depends on how the relaxation time changes with energy, and not on its length. The second set of values has scattering in proportion to the density of states, which in doped crystals missed measurements by more, nearly always falling short, and sometimes had the wrong sign.", "The highest power factor is sought among the dopings of 10¹⁷ to 10²¹ per cm³ that give the coefficient the carriers' own sign, and leave the Fermi level within 0.5 eV of the gap.", "Doping only moves the Fermi level in the static crystal's bands, which is crude at 10²¹ per cm³. Phonon drag and polarons are left out, and whether the crystal can be so doped or so heated isn't calculated.", "The remaining notes are on the crystal's structure and ground state.", "The gap in r²SCAN is typically 20 to 30% too narrow, by our tests."], "caution": "Some of these results are doubtful; see the notes after them.", "values": {"net_doping_per_cm3": [1e+18, 1e+19, 1e+20, 1e+21], "seebeck_coefficient_microvolt_per_K": {"300 K": [-376, -188, -56, null], "600 K": [-466, -272, -105, null], "900 K": [-520, -324, -145, null]}, "seebeck_coefficient_with_scattering_by_density_of_states_microvolt_per_K": {"300 K": [-327, -147, -35, null], "600 K": [-417, -225, -71, null], "900 K": [-470, -274, -103, null]}, "seebeck_coefficient_by_axis_microvolt_per_K": {"best conducting": {"300 K": [-376, -188, -56, null], "600 K": [-466, -271, -105, null], "900 K": [-519, -323, -144, null]}, "second": {"300 K": [-376, -188, -56, null], "600 K": [-466, -271, -105, null], "900 K": [-520, -323, -144, null]}, "third": {"300 K": [-377, -189, -57, null], "600 K": [-467, -273, -107, null], "900 K": [-522, -325, -146, null]}}, "conductivity_over_relaxation_time_1e18_per_ohm_m_s": {"300 K": [0.069, 0.69, 6.5, null], "600 K": [0.067, 0.67, 6.4, null], "900 K": [0.065, 0.65, 6.3, null]}, "conductivity_over_relaxation_time_by_axis_1e18_per_ohm_m_s": {"best conducting": {"300 K": [0.074, 0.73, 6.9, null], "600 K": [0.071, 0.71, 6.8, null], "900 K": [0.069, 0.69, 6.6, null]}, "second": {"300 K": [0.072, 0.71, 6.7, null], "600 K": [0.069, 0.69, 6.6, null], "900 K": [0.067, 0.67, 6.5, null]}, "third": {"300 K": [0.062, 0.62, 5.9, null], "600 K": [0.06, 0.6, 5.8, null], "900 K": [0.059, 0.59, 5.7, null]}}, "fermi_level_above_the_conduction_band_bottom_eV": {"300 K": [-0.05, 0.03, 0.19, null], "600 K": [-0.15, -0.02, 0.17, null], "900 K": [-0.27, -0.09, 0.15, null]}, "conductivity_mass_in_electron_masses": {"300 K": [0.41, 0.41, 0.43, null], "600 K": [0.42, 0.42, 0.44, null], "900 K": [0.43, 0.43, 0.45, null]}, "seebeck_mass_in_electron_masses": {"300 K": [0.4, 0.4, 0.41, null], "600 K": [0.41, 0.41, 0.41, null], "900 K": [0.41, 0.41, 0.42, null]}, "highest_power_factor_over_relaxation_time_1e10_W_per_m_K2_s": {"300 K": 2.6, "600 K": 7.3, "900 K": 13}, "doping_at_that_power_factor_per_cm3": {"300 K": 2e+19, "600 K": 6e+19, "900 K": 1e+20}, "seebeck_coefficient_at_that_power_factor_microvolt_per_K": {"300 K": -132, "600 K": -133, "900 K": -135}, "gap_of_these_bands_eV": 2.66}, "structure": {"cell": {"a": 7.924, "b": 15.726, "c": 3.491, "beta": 99.99}, "sites": [["Y", "2a", 0.0006, 0, -0.0041], ["Cd", "4b", 0.1401, 0.3882, 0.3351], ["Cd", "4b", 0.2615, 0.184, 0.6337], ["B", "2a", 0.3693, 0, 0.7062], ["B", "4b", 0.4513, 0.3039, 0.0868], ["O", "2a", 0.195, 0, 0.5832], ["O", "2a", 0.8236, 0, 0.4231], ["O", "4b", 0.0879, 0.1417, 0.0681], ["O", "4b", 0.2901, 0.324, 0.8919], ["O", "4b", 0.4556, 0.0763, 0.7671], ["O", "4b", 0.476, 0.2323, 0.3129]], "relaxed_in": "r²SCAN", "starting_structure": "a measured one from the Crystallography Open Database"}, "ground_state": {"method": "r²SCAN", "program": "dft", "energy_above_hull_meV_per_atom": 5, "magnetic_order": "none"}, "notes_on_the_results": {"notes": ["The bands have a gap of 2.66 eV, against a gap of 2.66 eV without spin–orbit coupling.", "Within 0.3 eV of their bottom, the conduction bands have minima at Γ (one valley).", "A null Seebeck coefficient at one doping is where the Fermi level would lie over 0.5 eV beyond the gap, which wasn't calculated."]}, "run_times": {"this_property": ["r²SCAN+SOC single point with band energies, 3 runs (18 atoms, 48 k-points): from 27 s (bands at 64 k-points) to 37 s (bands at 87 k-points) on 16 vCPUs (AMD EPYC), summing to 93 s.", "BoltzTraP2, band interpolation and Boltzmann transport (18 atoms, 16 bands, 153 irreducible k-points): 7 s on 4 vCPUs (AMD EPYC).", "BoltzTraP2, band interpolation and search for valleys (18 atoms, 16 bands, 153 irreducible k-points): 3 s on 4 vCPUs (AMD EPYC).", "Together these used 25 vCPU-minutes."]}}